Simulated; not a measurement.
{"formula": "La6SnP4", "space_group": "Cmcm", "property": "surface energy and work function", "of": {"face": "(0 0 1)", "terminations": ["La, with P at 0.76 Å beneath it as cut", "LaSn, with La at 1.98 Å beneath it as cut"]}, "method": {"name": "r²SCAN+rVV10 on a slab", "program": "dft", "known_error": "In our r²SCAN tests on four faces of Fe and Ni, work functions were 0.25 to 1.0 eV too low, and Fe's mean surface energy matched measurement; other magnets' are untested."}, "notes": ["The slab was started in the crystal's magnetic order, and no other was tried at the face.", "The surface stress is rough: in our test on one face of a metal, it went from 0.8 to 1.9 N/m with the mesh and the thickness.", "The cut breaks 9.9 La–Sn (3.38 to 3.99 Å), 3.3 La–La (3.96 Å) and 3.3 La–P (2.93 Å) bonds per nm², for the two new faces together.", "The slab's two sides differ, so its energy and stress are their means, and any pair of numbers is in the order of the terminations.", "The slab is bare and stoichiometric. A learned potential (PET-OMat) chose its cut and starting positions, from which r²SCAN+rVV10 relaxed it, with its middle held. A reconstruction may have been missed, and no other thickness was tried.", "The values leave out spin–orbit coupling.", "The remaining notes are on the crystal's structure and ground state.", "r²SCAN+rVV10 can give a metal moments that are too large, or that the real one lacks, and can choose the wrong order."], "caution": "The crystal's structure or ground state is in some doubt; see the notes after the results.", "values": {"mean_surface_energy_J_per_m2": 1.0, "work_function_eV": [2.61, 2.93], "mean_tensile_surface_stress_averaged_over_directions_N_per_m": 0.5, "outer_atoms_move_out_from_slab_middle_A": [{"La": -0.08}, {"La": -0.06, "Sn": -0.41}]}, "structure": {"cell": {"a": 4.307, "b": 14.048, "c": 21.86}, "sites": [["La", "4a", 0, 0, 0], ["La", "4c", 0, 0.1648, 0.25], ["La", "8f", 0, 0.2737, 0.5818], ["La", "8f", 0, 0.4572, 0.1595], ["Sn", "4c", 0, 0.8371, 0.25], ["P", "8f", 0, 0.0908, 0.1245], ["P", "8f", 0, 0.3621, 0.0416]], "relaxed_in": "r²SCAN+rVV10", "starting_structure": "a calculated one from the Alexandria database", "slab": {"atoms": 22, "thickness_A": 21.9, "surface_cell": {"a": 4.31, "b": 7.35, "gamma": 73.0}}}, "ground_state": {"method": "r²SCAN+rVV10", "program": "dft", "energy_above_hull_meV_per_atom": 2, "magnetic_order": "ferromagnetic", "kind_of_order_is_decided_in_this_method": false}, "notes_on_the_results": {"notes": ["Another cut of this face gives 1.06 J/m².", "The remaining notes are on the crystal's structure and ground state.", "The magnetic order is undecided, since a rougher run with opposed spins, which are slight within the atomic spheres, ended near or below parallel spins and wasn't followed up."]}, "run_times": {"this_property": ["The learned potential PET-OMat, first guess at the structure, which DFT may not use (22 atoms): 12 s on 4 vCPUs (AMD EPYC).", "The learned potential PET-OMat, screening and relaxations of candidate slabs, 5 runs: from 9 s (at most 96 atoms) to 4.4 min (at most 96 atoms, 13 faces) on 16 vCPUs, summing to 7.7 min.", "r²SCAN+rVV10 relaxation in a fixed cell, 4 runs (spin-polarised, cell with vacuum): from 3.0 min (22 atoms, 45 k-points, 5 steps) to 16 min (44 atoms, 18 k-points, 8 steps) on 16 vCPUs (AMD EPYC), summing to 28 min.", "r²SCAN+rVV10 relaxation in a fixed cell (110 atoms, 6 k-points, spin-polarised, cell with vacuum, 6 steps): 4.2 min on 32 vCPUs (AMD EPYC).", "r²SCAN+rVV10 single point, 9 runs (spin-polarised): from 96 s (22 atoms, 312 k-points) to 7.4 min (22 atoms, 372 k-points) on 16 vCPUs, summing to 44 min.", "Together these used 24 vCPU-hours.", "These runs were for 5 cuts of its faces together."]}}